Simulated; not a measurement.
{"formula": "Ba6Mg7F26", "space_group": "Immm", "property": "surface energy and band edges", "of": {"face": "(1 2 3)", "termination": "half a plane of F, with F at 0.68 Å, 2 F at 0.80 Å, F at 0.95 Å, half a plane of F at 1.18 Å and MgF5 at 1.44 Å beneath it as cut"}, "method": {"name": "r²SCAN on a slab, with HSE06 for the band edges that are marked so", "program": "dft", "known_error": "In our tests on ten faces, ionisation energies were on average 0.4 eV off in HSE06 and 0.8 in r²SCAN, and up to 1.1 and 1.7 too low (MgO), and seven faces' affinities 0.3 and 0.4 eV off on average, and up to 0.9 and 1.2; the surface energy is untested."}, "notes": ["The band edges are the crystal's own, and leave out the face's states in the gap.", "The cut isn't flat, but goes round some atoms.", "The cut breaks 21.8 Ba–F (2.60 to 3.22 Å) and 4.8 Mg–F (1.98 to 2.24 Å) bonds per nm², for the two new faces together.", "The slab is bare and stoichiometric. A learned potential (PET-OMat) chose its cut and starting positions, from which r²SCAN relaxed it, with its middle held. A reconstruction may have been missed.", "The remaining notes are on the crystal's structure and ground state.", "The gap of a halide in r²SCAN is typically 25 to 35% too narrow, by our tests."], "caution": "Some of these results are doubtful; see the notes after them.", "values": {"surface_energy_J_per_m2": 0.66, "ionisation_energy_eV": 8.6, "electron_affinity_eV": 0.53, "ionisation_energy_hse06_eV": 9.65, "electron_affinity_hse06_eV": 0.33, "gap_at_face_eV": 6.65, "filled_surface_states_above_valence_top_eV": 0.56, "empty_surface_states_below_conduction_bottom_eV": 0.85, "tensile_surface_stress_averaged_over_directions_N_per_m": 0.3, "outer_atoms_move_out_from_slab_middle_A": {"F": -0.69}}, "structure": {"cell": {"a": 5.834, "b": 12.132, "c": 15.038}, "sites": [["Ba", "4i", 0, 0, 0.1468], ["Ba", "8l", 0, 0.2395, 0.351], ["Mg", "2b", 0, 0.5, 0.5], ["Mg", "4f", 0.2532, 0.5, 0], ["Mg", "4g", 0, 0.2323, 0], ["Mg", "4j", 0.5, 0, 0.2789], ["F", "4i", 0, 0, 0.4113], ["F", "4j", 0.5, 0, 0.1303], ["F", "4j", 0.5, 0, 0.4108], ["F", "8l", 0, 0.2193, 0.1274], ["F", "8n", 0.2507, 0.1123, 0], ["F", "8n", 0.2562, 0.3367, 0], ["F", "16o", 0.2322, 0.3865, 0.2421]], "relaxed_in": "r²SCAN", "starting_structure": "a calculated one from the Materials Project", "slab": {"atoms": 234, "thickness_A": 19.3, "surface_cell": {"a": 10.09, "b": 16.83, "gamma": 103.5}}}, "ground_state": {"method": "r²SCAN", "program": "dft", "energy_above_hull_meV_per_atom": 1, "magnetic_order": "none"}, "notes_on_the_results": {"notes": ["Relaxing moves F atoms by up to 3.0 Å, so the values are of a face that has rearranged, and may no longer end as it was cut.", "The lowest of the face's empty states lies only 1.39 eV under the vacuum level, and so may reach well outside the face.", "The gap is wider than any in our tests, so the band edges may be off by more than in those.", "Another cut of this face gives 0.6 J/m²."]}, "run_times": {"this_property": ["The learned potential PET-OMat, first guess at the structure, which DFT may not use (39 atoms): 9 s on 4 vCPUs (Intel Xeon).", "The learned potential PET-OMat, screening and relaxations of candidate slabs, 4 runs: from 3.0 min (at most 128 atoms, 1 face) to 8.1 min (at most 128 atoms, 10 faces) on 16 vCPUs, summing to 22 min.", "r²SCAN relaxation in a fixed cell, 3 runs (cell with vacuum): from 31 s (78 atoms, 6 k-points, 5 steps) to 3.0 min (156 atoms, 2 k-points, 5 steps) on 16 vCPUs, summing to 5.2 min.", "r²SCAN relaxation in a fixed cell (78 atoms, 9 k-points, cell with vacuum, 6 steps): 6 s on one H100 GPU.", "r²SCAN single point, 2 runs (156 atoms, 4 k-points, cell with vacuum): 80 to 83 s each on 16 vCPUs (AMD EPYC).", "r²SCAN single point, 5 runs: from 24 s (39 atoms, 32 k-points) to 1.8 min (78 atoms, 8 k-points, cell with vacuum) on 4 vCPUs, summing to 5.0 min.", "r²SCAN relaxation in a fixed cell, 6 runs (cell with vacuum): from 39 s (117 atoms, 6 k-points, 4 steps) to 2.7 min (234 atoms, 2 k-points, 8 steps) on 16 vCPUs (AMD EPYC), summing to 11 min.", "r²SCAN single point, 12 runs (cell with vacuum): from 30 s (78 atoms, 6 k-points) to 2.5 min (234 atoms, 4 k-points) on 16 vCPUs (AMD EPYC), summing to 15 min.", "r²SCAN single point (78 atoms, 3 k-points, cell with vacuum): 43 s on 4 vCPUs (AMD EPYC).", "r²SCAN single point with band energies, 5 runs (cell with vacuum): from 2.0 min (117 atoms, 8 k-points, bands at 18 k-points) to 9.7 min (234 atoms, 4 k-points, bands at 14 k-points) on 16 vCPUs (AMD EPYC), summing to 28 min.", "r²SCAN single point with band energies, 2 runs (39 atoms, bands at 1 k-point): 20 s (16 k-points) and 30 s (24 k-points) on 4 vCPUs (AMD EPYC).", "HSE06 single point with band energies (39 atoms, 16 k-points, bands at 1 k-point): 52 s on 16 vCPUs (Intel Xeon).", "HSE06 single point, 5 runs (cell with vacuum): from 80 s (78 atoms, 3 k-points) to 6.1 min (156 atoms, 2 k-points) on 16 vCPUs (AMD EPYC), summing to 18 min.", "Together these used 28 vCPU-hours and 6 s of an H100.", "These runs were for 5 cuts of its faces together."]}}